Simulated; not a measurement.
{"formula": "Na4AcO4", "space_group": "C2/m", "property": "relaxed structure and formation energy", "method": {"name": "r²SCAN", "program": "our DFT code", "known_error": "On oxides and halides in our tests, it missed measured formation enthalpies by 0.07 eV per atom and volumes by 1% on average."}, "notes": ["A learned potential took the relaxation's first steps, and DFT finished it. No distortion of lower symmetry was looked for, except any that an order of spins or orbitals brings, so the crystal may be unstable against one.", "The values with spin–orbit coupling rest on a further run, with no atom moved and the spins started along c. All the others leave it out. In our tests on six compounds, our DFT code and VASP differed by 0.01 eV per atom on average in the coupling's effect on the formation energy.", "The hull is built from a list of measured and predicted phases of these elements, in the same method. Most of those were relaxed by a learned potential and then loosely by DFT, which in a few left the potential's cell as it was.", "The states at the Fermi level are averaged over about 0.1 eV.", "A label such as Na1 counts that element's sites, in the structure's order.", "The formation energy is relative to bcc Na, fcc Ac and O₂ molecules.", "Our list of phases has no other structure of this formula, so none was compared.", "Actinium has no stable isotope, so this crystal is radioactive.", "r²SCAN can give a metal moments that are too large, or that the real one lacks, and can choose the wrong order."], "caution": "Some of these results are doubtful; see the notes after them.", "structure": {"cell": {"a": 11.657, "b": 3.651, "c": 8.416, "beta": 121.84}, "sites": [["Na", "4i", 0.2028, 0, 0.8209], ["Na", "4i", 0.3694, 0, 0.6048], ["Ac", "2a", 0, 0, 0], ["O", "4i", 0.2061, 0, 0.2955], ["O", "4i", 0.4174, 0, 0.12]], "relaxed_in": "r²SCAN", "before_relaxation": {"source": "a calculated one from the Alexandria database", "space_group": "C2/m", "cell": {"a": 11.805, "b": 3.68, "c": 8.545, "beta": 121.92}, "sites": [["Na", "4i", 0.2033, 0, 0.8183], ["Na", "4i", 0.3665, 0, 0.6055], ["Ac", "2a", 0, 0, 0], ["O", "4i", 0.2077, 0, 0.2933], ["O", "4i", 0.4188, 0, 0.117]]}}, "values": {"formation_energy_eV_per_atom": -1.868, "energy_above_hull_meV_per_atom": 94, "cohesive_energy_eV_per_atom": 4.0, "band_gap_eV": 0.0, "states_at_fermi_level_per_eV_per_atom": 0.41, "unenhanced_sommerfeld_coefficient_mJ_per_K2_per_mol_of_atoms": 0.96, "density_g_per_cm3": 4.18, "volume_Å3_per_atom": 16.9, "magnetic_order": "ferromagnetic", "kind_of_order_is_decided_in_this_method": false, "net_moment_μB_per_formula_unit": 1.0, "formation_energy_with_spin_orbit_eV_per_atom": -1.882, "band_gap_with_spin_orbit_eV": 0.0, "states_at_fermi_level_with_spin_orbit_per_eV_per_atom": 0.37, "dimensions_of_bonding": 3, "is_polar": false, "nearest_neighbours_Å": {"Na–O": 2.27, "Ac–O": 2.38}, "neighbours": {"Na1": "5 O (1 at 2.44, 2 at 2.51 and 2 at 2.55 Å) [NaO₅ square pyramid]", "Na2": "4 O (1 at 2.27, 1 at 2.34 and 2 at 2.36 Å) [NaO₄, with angles of 93, 99, 101 and 161°]", "Ac": "6 O (2 at 2.38 and 4 at 2.51 Å) [AcO₆ octahedron, angles 87 to 93°]", "O1": "5 Na (1 at 2.27, 2 at 2.36 and 2 at 2.55 Å) and 1 Ac at 2.38 Å", "O2": "4 Na (1 at 2.34, 1 at 2.44 and 2 at 2.51 Å) and 2 Ac at 2.51 Å"}, "shortest_distances_of_other_pairs_Å": {"Na–Na": 3.0, "Na–Ac": 3.37, "Ac–Ac": 3.65}, "lowest_mixture_of_other_formulas": [{"formula": "NaAcO2", "space_group": "I4_1/amd", "share_of_atoms": 0.444, "formation_energy_eV_per_atom": -2.798, "structure_is_by_analogy": true}, {"formula": "Na2O", "space_group": "Fm-3m", "share_of_atoms": 0.333, "formation_energy_eV_per_atom": -1.356, "structure_is_from": "the Materials Project"}, {"formula": "Na2O2", "space_group": "P-62m", "share_of_atoms": 0.222, "formation_energy_eV_per_atom": -1.196, "structure_is_from": "the Materials Project"}], "energy_above_that_mixture_meV_per_atom": 94}, "notes_on_the_results": {"notes": ["Through its 5 O, Na1 shares edges with 5 Na and 3 Ac, and corners with 7 Na (Na–O–Na 100 to 176°) and 2 Ac. Through its 4 O, Na2 shares edges with 3 Na and 2 Ac, and corners with 9 Na (Na–O–Na 100 to 176°) and 1 Ac. Through its 6 O, Ac shares edges with 10 Na and 2 Ac, and corners with 6 Na.", "The magnetic order is undecided, since the lowest states are too close to rank with confidence.", "The crystal's carriers and moments are those of holes in its anions' p bands. A functional without exact exchange spreads such holes too far, and so can a hybrid on the same symmetric structure. A real crystal would probably trap them, on single anions or in bonds between two, and not be a magnetic metal."]}, "run_times": {"relaxation_and_ground_state": ["The learned potential PET-MAD, first guess at the structure, which DFT may not use (9 atoms): 10 s on 4 vCPUs (Intel Xeon).", "Our DFT code, r²SCAN single point, 2 runs (9 atoms): 26 s (300 k-points, light settings) and 35 s (81 k-points, spin-polarised) on 4 vCPUs (Intel Xeon).", "Our DFT code, r²SCAN single point, 20 runs (spin-polarised): from 14 s (9 atoms, 400 k-points, light settings) to 2.8 min (36 atoms, 196 k-points) on 16 vCPUs, summing to 19 min.", "Our DFT code, r²SCAN relaxation (9 atoms, 288 k-points, spin-polarised, 8 steps): 3.0 min on 16 vCPUs (Intel Xeon).", "Our DFT code, r²SCAN single point with band energies, 2 runs (9 atoms, 784 k-points, spin-polarised): 63 s (bands at 404 k-points) and 90 s (bands at 27 k-points) on 16 vCPUs (Intel Xeon).", "Our DFT code, r²SCAN single point with density of states (9 atoms, 135 k-points, 1,080-point k-mesh for the density of states, spin-polarised): 22 s on 16 vCPUs (Intel Xeon).", "Our DFT code, r²SCAN+SOC single point with density of states (9 atoms, 135 k-points, 1,080-point k-mesh for the density of states): 2.1 min on 16 vCPUs (Intel Xeon).", "Together these used 7.3 vCPU-hours."]}}